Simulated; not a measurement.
{"formula": "NaLiMoF6", "space_group": "C2/c", "property": "orbital make-up of the electronic states", "method": {"name": "r²SCAN+U (U = 2.7 eV on Mo), with Löwdin's projections of the states", "program": "our DFT code", "known_error": "In our tests on eleven compounds of Cr to Ni, VASP's U, which acts on other orbitals than our DFT code's, gave the d states 1 to 9 points more of the valence edge, in one made the lowest empty state another band's, and moved the d states' centre up by up to 0.4 eV and the anion's p down by up to 0.6 in the five where those were compared, while another choice of orbitals often changes a share by 10 to 60% of itself."}, "notes": ["Our DFT code projects the states on free atoms' orbitals, made orthogonal by Löwdin's method, and our own script averages over energy, so counts and shares are approximate.", "A shell's centre is the mean energy of the middle 80% of its filled states, over all its element's atoms, and its marks are the means around their 10% and 90% points. Its count includes its share of the bonds, so a formally empty shell has one too.", "What a shell has below the lowest energy that is counted, as in the 2s bands of N, O and F, is left out, so its count can be short.", "Energies are from the valence-band top, and states are counted down to −12 eV. A shell may have gaps between its marks, so its centre is a mean and needn't be a level. Weight in a distant band can pull a mark far out, and the centre too.", "The U lowers the filled states of the shell that it acts on and raises the empty ones, so these figures depend on its size.", "The shares of the highest filled and the lowest empty state are means over any states that are degenerate with them. Those within 0.3 eV can differ, since a flatter band nearby can outweigh that state.", "The rest of the states lies in shells that aren't named, such as most elements' outer s, or in no orbital, as between the atoms. Most metals' empty p shells aren't projected on, so their neighbours' counts and shares take in part of that weight.", "The remaining notes are on the crystal's structure and ground state.", "The gap in r²SCAN+U may be too narrow, but a U on Mo or W can also open a gap in a crystal that is really a metal.", "r²SCAN+U can choose the wrong magnetic order, or give one to a crystal that really has none.", "With a U, an order of the d orbitals can distort a crystal far more than it really does."], "caution": "The crystal's structure or ground state is in some doubt; see the notes after the results.", "values": {"filled_shells": {"Mo 4d": {"electrons_per_atom": 3.4, "centre_eV": -3.82, "lower_mark_eV": -6.2, "upper_mark_eV": -0.1}, "F 2p": {"electrons_per_atom": 5.6, "centre_eV": -4.12, "lower_mark_eV": -5.8, "upper_mark_eV": -3.0}}, "shares_within_0.3_eV_of_the_valence_band_top_percent": {"Mo 4d": 58, "F 2p": 38, "the rest": 3}, "shares_within_0.3_eV_of_the_conduction_band_bottom_percent": {"Mo 4d": 76, "F 2p": 21, "the rest": 4}, "shares_of_the_highest_filled_state_percent": {"Mo 4d": 58, "F 2p": 39, "the rest": 3}, "shares_of_the_lowest_empty_state_percent": {"Mo 4d": 75, "F 2p": 20, "the rest": 4}, "other_spins_edge_below_the_valence_band_top_eV": 2.63, "other_spins_edge_above_the_conduction_band_bottom_eV": 1.08, "top_and_bottom_have_opposite_spins": false}, "structure": {"cell": {"a": 5.318, "b": 8.945, "c": 9.678, "beta": 90.12}, "sites": [["Na", "4a", 0, 0, 0], ["Li", "4e", 0, 0.322, 0.25], ["Mo", "4e", 0, 0.6643, 0.25], ["F", "8f", 0.144, 0.4991, 0.8582], ["F", "8f", 0.17, 0.1866, 0.8619], ["F", "8f", 0.1792, 0.1726, 0.3594]], "relaxed_in": "r²SCAN+U (U = 2.7 eV on Mo)", "starting_structure": "a calculated one from the Alexandria database"}, "ground_state": {"method": "r²SCAN+U", "program": "our DFT code", "energy_above_hull_meV_per_atom": 14, "magnetic_order": "ferromagnetic", "kind_of_order_is_decided_in_this_method": false}, "notes_on_the_results": {"notes": ["The remaining notes are on the crystal's structure and ground state.", "The crystal's relaxation began in space group P-31c with 18 atoms in the primitive cell, and didn't keep that symmetry.", "The magnetic order is undecided, since the lowest states are too close to rank with confidence.", "The electrons with a U may settle in several states, and this is the lowest that a search found in this cell."]}, "run_times": {"this_property": ["Our DFT code, r²SCAN+U single point with density of states (18 atoms, 108 k-points, 864-point k-mesh for the density of states, spin-polarised): 89 s on 16 vCPUs (Intel Xeon)."]}}